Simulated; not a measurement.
{"formula": "Zn2NI", "space_group": "Pnma", "property": "lattice thermal conductivity", "of": {"temperature_K": 300}, "method": {"name": "the phonons' Boltzmann equation with three-phonon, four-phonon and isotope scattering, and wave-like tunnelling between branches, on forces from r²SCAN", "program": "The DFT code, phono3py 4.13 and FourPhonon 1.3, with our own scripts for the force constants", "known_error": "In our test of r²SCAN near 300 K on 7 crystals with such strongly damped phonons, it was typically a factor of 1.4 from the measured value, and mostly too low."}, "notes": ["The crystal is taken as perfectly ordered, and any mixing of its elements on one kind of site, as in a solid solution, would usually lower the conductivity, and greatly if their masses differ widely.", "The conductivity is a mean over directions, for the perfect lattice as it is at 0 K, whether or not that survives to this temperature.", "The force constants were fitted to the forces in 86 randomly displaced supercells, with Born charges found by perturbation theory with r²SCAN.", "The strongest bonds set the cubic forces' share, which says little of a loosely held atom.", "The carriers' medians are weighted by the heat that each mode carries, and that of the free path needn't be the product of the other two. These medians follow whichever modes still carry the heat, so more scattering can raise them.", "Branches are counted from the lowest at each wavevector.", "The phonons' mesh has 441 wavevectors, and a listed mode's share of the heat is that of all its equivalent wavevectors together. The modes nearest Γ also stand for the longer waves that the mesh misses, so their shares, and those of the lowest frequencies, depend on the mesh. The four-phonon rates are sampled at random, so the lifetime and share of a mode that is scattered mostly that way can be far off.", "Tunnelling between branches is in the conductivity, and is left out of the shares of the heat and of the medians.", "An element's sites are numbered in the order in which the structure lists them.", "Wavevectors q are in the reciprocal axes of the conventional cell.", "The values leave out spin–orbit coupling.", "The remaining notes are on the crystal's structure and ground state.", "The gap in r²SCAN is typically 20 to 30% too narrow, by our tests.", "With spin–orbit coupling a gap in r²SCAN is usually too narrow, so it needn't be nearer the real one than the gap without."], "caution": "Some of these results are doubtful; see the notes after them.", "values": {"conductivity_W_per_m_K": 1.6, "conductivity_by_axis_W_per_m_K": {"a": 1.6, "b": 1.9, "c": 1.4}, "isotopically_pure_conductivity_W_per_m_K": 1.8, "conductivity_in_100_nm_grains_W_per_m_K": 1.5, "conductivity_by_axis_within_one_100_nm_grain_W_per_m_K": {"a": 1.5, "b": 1.8, "c": 1.3}, "frequency_below_which_heat_is_carried_in_100_nm_grains_cm-1": {"50%": 207, "90%": 301}, "percent_of_heat_by_the_lowest_three_branches_in_100_nm_grains": 15, "lattice_thermal_diffusivity_mm2_per_s": 0.92, "isochoric_heat_capacity_MJ_per_m3_K": 1.78, "heat_carriers": {"median_free_path_nm": 5.9, "median_speed_km_per_s": 2.1, "median_lifetime_ps": 2.8, "percent_of_heat_capacity_that_carries_half_the_heat": 5.4}, "frequency_below_which_heat_is_carried_cm-1": {"50%": 206, "90%": 300}, "percent_of_heat_by_frequency_cm-1": {"0 to 50": 22, "50 to 100": 14, "100 to 150": 5, "150 to 200": 7, "200 to 250": 24, "250 to 300": 18, "300 to 350": 8, "over 350": 2}, "percent_of_heat_by_branch": {"1": 6, "2": 9, "3": 2, "4": 2, "5": 2, "6": 2, "7 to 48": 78}, "modes_that_carry_the_most_heat": [{"branch": 2, "at": "q = (1/7, 0, 1/7)", "equivalent_wavevectors": 4, "frequency_cm-1": 18, "speed_km_per_s": 2.0, "lifetime_ps": 17, "percent_of_heat": 1.0}, {"branch": 2, "at": "q = (0, 1/9, 0)", "equivalent_wavevectors": 2, "frequency_cm-1": 12, "speed_km_per_s": 2.1, "lifetime_ps": 32, "percent_of_heat": 1.0}, {"branch": 2, "at": "q = (0, 0, 1/7)", "equivalent_wavevectors": 2, "frequency_cm-1": 16, "speed_km_per_s": 2.6, "lifetime_ps": 19, "percent_of_heat": 0.9}, {"branch": 2, "at": "q = (1/7, 0, 0)", "equivalent_wavevectors": 2, "frequency_cm-1": 19, "speed_km_per_s": 2.5, "lifetime_ps": 13, "percent_of_heat": 0.8}, {"branch": 1, "at": "q = (0, 1/9, 0)", "equivalent_wavevectors": 2, "frequency_cm-1": 9, "speed_km_per_s": 1.5, "lifetime_ps": 49, "percent_of_heat": 0.8}, {"branch": 1, "at": "q = (0, 0, 1/7)", "equivalent_wavevectors": 2, "frequency_cm-1": 12, "speed_km_per_s": 1.8, "lifetime_ps": 28, "percent_of_heat": 0.7}, {"branch": 2, "at": "q = (1/7, 1/9, 1/7)", "equivalent_wavevectors": 8, "frequency_cm-1": 26, "speed_km_per_s": 2.0, "lifetime_ps": 6.3, "percent_of_heat": 0.6}, {"branch": 6, "at": "q = (1/7, 1/9, 1/7)", "equivalent_wavevectors": 8, "frequency_cm-1": 45, "speed_km_per_s": 2.8, "lifetime_ps": 3.0, "percent_of_heat": 0.6}], "heat_capacity_weighted_anharmonic_linewidth_percent_of_frequency": 5.2, "that_linewidth_without_four_phonon_scattering_percent": 2.9, "cubic_forces_at_classical_thermal_displacements_percent_of_harmonic": 17, "four_phonon_percent_of_heat_carrying_phonons_scattering": 33, "tunnelling_percent_of_conductivity": 16}, "structure": {"cell": {"a": 6.378, "b": 6.252, "c": 7.952}, "sites": [["Zn", "4a", 0, 0, 0], ["Zn", "4c", 0.1564, 0.25, 0.2992], ["N", "4c", 0.4434, 0.25, 0.3734], ["I", "4c", 0.4174, 0.25, 0.8827]], "relaxed_in": "r²SCAN", "starting_structure": "a calculated one from the Materials Project"}, "ground_state": {"method": "r²SCAN", "program": "dft", "energy_above_hull_meV_per_atom": 0, "magnetic_order": "none"}, "notes_on_the_results": {"notes": ["The conductivity would be 59% higher without four-phonon scattering, and 1% lower in the relaxation-time approximation.", "Our own correction for the longest sound waves, which phono3py's mesh samples poorly, gives 3% of the conductivity.", "The grains' walls are taken to scatter every phonon. The conductivity in grains includes 0.26 W/(m K) of tunnelling, which was calculated again with the walls' scattering added to the modes' widths. The values by axis within one grain include tunnelling.", "Tunnelling isn't calculated again for the mean values without four-phonon scattering and with one isotope of each element, but is held at 0.26 W/(m K).", "By the fitted force constants, the lowest optical mode at Γ is 23 cm⁻¹, with 99% of its kinetic energy on Zn (66% on Zn1 and 33% on Zn2); and the lowest mode of the waves that double the cell, at q = (1/2, 0, 0), is 24 cm⁻¹, with 65% of its kinetic energy on Zn (65% on Zn1) and 33% on I. Under 40 cm⁻¹ the fit can be off by tens of cm⁻¹, and can hide a weak instability. A mode can be low because its atoms are heavy, so these shares needn't show which atom is held most loosely.", "At 300 K its phonons are strongly damped. Heat then also shifts their frequencies, which is left out, and can change the value by a third or more.", "A separate calculation of its harmonic spectrum, by frozen waves, found no imaginary mode at its own wavevectors."]}, "run_times": {"this_property": ["Drawing of randomly displaced supercells: 2 s on 4 vCPUs (AMD EPYC).", "r²SCAN single point, 48 runs: from 9 s (48 atoms, 4 k-points) to 2.6 min (80 atoms, 2×2×2 k-mesh) on 4 vCPUs, summing to 23 min.", "r²SCAN single point, 42 runs: from 8 s (80 atoms, 2 k-points) to 21 s (80 atoms, 4 k-points) on 16 vCPUs (AMD EPYC), summing to 9.7 min.", "r²SCAN DFPT permittivity and Born charges with their ground state (16 atoms, 54 k-points, further k-points of its own for the field's response): 4.1 min on 4 vCPUs (Intel Xeon 6975P-C).", "phono3py and FourPhonon, phonon Boltzmann transport with three-phonon scattering and randomly sampled four-phonon processes, after a fit of force constants to given forces (16 atoms, 441 three-phonon q-points): 2.8 min on 16 vCPUs (AMD EPYC).", "Together these used 5.1 vCPU-hours."]}}